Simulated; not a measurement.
{"formula": "YGa3", "space_group": "R-3m", "property": "electric field gradients and quadrupole couplings", "method": {"name": "r²SCAN", "program": "dft", "known_error": "In our tests on 74 crystals, 83 quadrupole couplings of various elements lay typically 10% from the measured ones, and within 25% four times in five, though small ones can be far off."}, "notes": ["The gradients are for atoms at rest. Vzz is the tensor's principal value of largest size. A coupling is the size of eQVzz/h, for the isotope's tabulated quadrupole moment Q (Stone, IAEA, INDC(NDS)-0833, 2021). A site's number counts its element's sites in the structure's order."], "caution": "Some of these results are doubtful; see the notes after them.", "structure": {"cell": {"a": 6.238, "c": 20.433}, "sites": [["Y", "3a", 0, 0, 0], ["Y", "6c", 0, 0, 0.2146], ["Ga", "9e", 0.5, 0, 0], ["Ga", "18h", 0.1413, 0.8587, 0.5579]], "relaxed_in": "r²SCAN", "starting_structure": "a calculated one from the Alexandria database"}, "values": {"sites": {"Y1": {"Vzz_1e21_V_per_m2": 1.41, "asymmetry": 0.0}, "Y2": {"Vzz_1e21_V_per_m2": -2.26, "asymmetry": 0.0}, "Ga1": {"Vzz_1e21_V_per_m2": 5.93, "asymmetry": 0.41, "Vzz_axis": "at 48° to its shortest bond (to Ga)", "isotope": "69Ga", "quadrupole_coupling_size_MHz": 24.5, "highest_NQR_line_MHz": 12.6}, "Ga2": {"Vzz_1e21_V_per_m2": -3.2, "asymmetry": 0.95, "Vzz_axis": "at right angles to c", "isotope": "69Ga", "quadrupole_coupling_size_MHz": 13.2, "highest_NQR_line_MHz": 7.53}}}, "ground_state": {"method": "r²SCAN", "program": "dft", "energy_above_hull_meV_per_atom": 18, "magnetic_order": "none"}, "notes_on_the_results": {"notes": ["By Löwdin's projections, Ga1's p orbital along the axis of Vzz holds 0.58 electrons, and the two across it 0.73 each on average; Ga2's p orbital along the axis of Vzz holds 0.75 electrons, and the two across it 0.69 each on average. These counts move charge from anions to cations, so they compare only between sites with like neighbours, and to about 0.03 electron. In our tests an imbalance of under 0.2 electron followed the gradient poorly.", "At Y1 and Y2, a coarser mesh of k-points may change the gradient by up to a quarter, or by 0.04 × 10²¹ V/m² where it is small.", "Where the asymmetry is near 1, Vzz's sign and axis say little.", "The remaining notes are on the crystal's structure and ground state.", "Another structure of this formula, one from the Materials Project in space group P6_3/mmc, lies 10 meV per atom below the crystal."]}, "run_times": {"this_property": ["r²SCAN single point with electric field gradients (12 atoms, 800 k-points): 15 s on 16 vCPUs (Intel Xeon).", "r²SCAN single point with electric field gradients (12 atoms, 448 k-points): 27 s on 4 vCPUs (Intel Xeon).", "r²SCAN single point (12 atoms, 448 k-points): 39 s on 4 vCPUs (Intel Xeon).", "Together these used 8.4 vCPU-minutes."]}}